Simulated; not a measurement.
{"formula": "K2Re3Se6", "space_group": "C2/c", "property": "spin–orbit splittings at the band edges", "method": {"name": "r²SCAN with spin–orbit coupling", "program": "dft", "known_error": "In our tests on 11 semiconductors with no atom heavier than tellurium, r²SCAN's split-off energies were typically 5% under the measured ones (in Carrier and Wei, arXiv:cond-mat/0403409), while its gaps are usually too narrow, and its spin splittings have had only one test against measurement (Sakano et al., arXiv:1205.3005)."}, "notes": ["The bands, and so the gap, were made self-consistent with spin–orbit coupling, with no atom moved.", "The crystal has an inversion, which with time reversal keeps every level twofold, so no band's spins are split.", "Coordinates of k are in the reciprocal axes of the conventional cell.", "The remaining notes are on the crystal's structure and ground state.", "The gap in r²SCAN is typically 20 to 30% too narrow, by our tests."], "values": {"r²SCAN_gap_without_the_coupling_eV": 1.41, "r²SCAN_gap_with_the_coupling_eV": 1.37, "valence_top_at": "zone-boundary point k = (1, 0, 0)", "conduction_bottom_at": "zone-boundary point k = (1, 0, 0)", "valence_spin_splitting_meV": 0, "valence_spin_splitting_coefficient_α_eV_Å": 0, "conduction_spin_splitting_meV": 0, "conduction_spin_splitting_coefficient_α_eV_Å": 0}, "structure": {"cell": {"a": 17.308, "b": 10.154, "c": 12.399, "beta": 91.59}, "sites": [["K", "4e", 0, 0.1081, 0.25], ["K", "4e", 0, 0.7192, 0.25], ["K", "8f", 0.1136, 0.2599, 0.0165], ["Re", "8f", 0.1598, 0.344, 0.4743], ["Re", "8f", 0.2085, 0.1779, 0.6245], ["Re", "8f", 0.2097, 0.1102, 0.418], ["Se", "8f", 0.032, 0.4655, 0.4187], ["Se", "8f", 0.0829, 0.1354, 0.5175], ["Se", "8f", 0.1475, 0.0847, 0.8026], ["Se", "8f", 0.1622, 0.4077, 0.6703], ["Se", "8f", 0.1647, 0.2773, 0.2781], ["Se", "8f", 0.243, 0.4564, 0.9328]], "relaxed_in": "r²SCAN", "starting_structure": "a calculated one from the Materials Project"}, "ground_state": {"method": "r²SCAN", "program": "dft", "energy_above_hull_meV_per_atom": 0, "magnetic_order": "none"}, "notes_on_the_results": {"notes": ["Without the coupling, neither edge is a threefold level that lies clear of the other bands, so no split-off energy is given."]}, "run_times": {"this_property": ["r²SCAN+SOC single point with band energies (44 atoms, 16 k-points, with a search for the band edges over many further k-points): 1.7 min on 16 vCPUs (Intel Xeon)."]}}